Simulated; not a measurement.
{"formula": "SnNbS2", "space_group": "P6_3/mmc", "property": "Raman spectrum", "method": {"name": "harmonic modes at Γ, from force constants by perturbation theory in r²SCAN", "program": "The DFT code, with our own scripts for the modes and their symmetries", "known_error": "In our tests on 8 metals, half of 23 measured Raman lines were met within 2.1%, but three were 13 to 15% off."}, "notes": ["Only a few kinds of bond are examined in naming a mode's motion, so it may also stretch others.", "The lines' areas aren't calculated.", "The k-points can move a metal's low modes far: in our tests a denser mesh raised one by half in one metal, and made a large imaginary one real in another.", "The values leave out spin–orbit coupling."], "caution": "Some of these results are doubtful; see the notes after them.", "values": {"lines_allowed_by_symmetry": 4, "strongest_line_cm-1": null, "strongest_line_percent_of_area": null, "strongest_line_efficiency_1e-9_per_cm_per_sr": null, "total_efficiency_1e-9_per_cm_per_sr": null, "lines": [{"frequency_cm-1": 24, "symmetry": "E2g", "kinetic_energy_and_motion": "Nb 59%, S 41%"}, {"frequency_cm-1": 254, "symmetry": "E1g", "kinetic_energy_and_motion": "S 100%"}, {"frequency_cm-1": 352, "symmetry": "E2g", "kinetic_energy_and_motion": "S 59%, Nb 41%; stretches Nb–S"}, {"frequency_cm-1": 383, "symmetry": "A1g", "kinetic_energy_and_motion": "S 100%; stretches Nb–S"}], "optical_modes_by_where_symmetry_allows_them": {"Raman": "A1g + E1g + 2E2g", "infrared": "2A2u + 2E1u", "neither Raman nor infrared": "2B1g + 2B2u + 2E2u"}}, "structure": {"cell": {"a": 3.345, "c": 17.426}, "sites": [["Sn", "2a", 0, 0, 0], ["Nb", "2c", "1/3", "2/3", 0.25], ["S", "4e", 0, 0, 0.161]], "relaxed_in": "r²SCAN", "starting_structure": "a measured one from the Crystallography Open Database"}, "ground_state": {"method": "r²SCAN", "program": "dft", "energy_above_hull_meV_per_atom": 0, "magnetic_order": "none"}, "notes_on_the_results": {"notes": ["In r²SCAN the crystal has no gap, so any laser would be in resonance.", "A separate calculation of its harmonic spectrum, by frozen waves, found no imaginary mode at its own wavevectors."]}, "run_times": {"this_property": ["r²SCAN DFPT Γ-point phonons with their ground state (8 atoms, 675 k-points): 3.0 min on 16 vCPUs (AMD EPYC)."]}}